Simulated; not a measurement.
{"material": "amorphous Hf₆₂Y₃₈ oxynitride with 41% N", "nominal_atomic_percent": {"Hf": 24.78, "N": 24.61, "O": 35.42, "Y": 15.19}, "how_its_cells_were_made": "The learned potential PET-MAD-S 1.6 cooled 6 melts of about 100 atoms (starting temperature 4400 to 4500 K) at 98 to 890 K/ps, with its pressure corrected to DFT's, to 45% of their starting temperature, and then to 300 K in a few ps. VASP, in r²SCAN+rVV10 without spin, then relaxed each glass's atoms and volume at 0 K. Springs kept the hot anions from pairing. So fast a quench leaves more disorder than a real glass has, and the composition may really crystallise or unmix.", "cell": "Number 6 of 6. One cell's values scatter about the glass's.", "atoms_in_the_cell": {"Hf": 25, "N": 25, "O": 35, "Y": 15}, "structure": {"method": "A learned potential's quench, last relaxed in r²SCAN+rVV10 by our DFT code.", "cubic_cell_side_angstrom": 11.2, "positions_angstrom": {"Hf": [[0.02, 10.17, 9.74], [1.09, 4.93, 4.69], [6.23, 3.08, 4.83], [2.3, 1.18, 10.64], [4.16, 6.43, 10.53], [4.25, 3.3, 7.97], [5.31, 7.98, 5.58], [2.89, 9.76, 7.5], [0.43, 7.14, 9.94], [8.33, 3.05, 7.67], [2.89, 2.1, 5.25], [5.9, 0.34, 6.29], [0.64, 4.35, 10.88], [6.85, 2.67, 10.56], [8.34, 0.1, 8.96], [2.68, 9.2, 11.01], [4.27, 7.7, 2.45], [10.45, 5.31, 7.6], [7.46, 8.16, 2.79], [6.45, 5.41, 7.79], [7.69, 1.63, 2.58], [11.1, 11.04, 6.33], [10.29, 1.61, 11.1], [5.56, 10.3, 0.34], [8.78, 8.28, 7.57]], "N": [[6.83, 1.15, 4.38], [0.37, 8.65, 0.11], [0.62, 2.48, 10.07], [4.52, 5.96, 1.32], [6.14, 9.73, 5.29], [2.03, 10.4, 9.27], [8.58, 2.09, 9.73], [10.57, 5.55, 3.8], [6.31, 1.43, 1.07], [4.81, 2.21, 6.15], [1.75, 3.16, 3.88], [0.57, 0.22, 0.16], [10.37, 0.15, 8.17], [7.33, 4.23, 6.2], [10.25, 3.46, 6.95], [6.19, 3.45, 8.77], [2.64, 8.57, 1.81], [4.04, 8.1, 7.3], [7.98, 6.61, 1.69], [3.73, 11.08, 0.48], [10.45, 5.87, 0.09], [0.72, 5.19, 8.95], [7.82, 3.62, 3.24], [4.72, 8.62, 10.69], [2.46, 7.41, 9.75]], "O": [[0.21, 8.68, 3.26], [8.41, 9.98, 2.62], [2.92, 2.54, 0.91], [8.61, 7.95, 4.4], [2.45, 3.74, 6.66], [9.38, 10.77, 10.65], [1.44, 9.58, 5.97], [0.89, 6.18, 6.31], [1.94, 5.46, 0.66], [6.54, 10.75, 9.85], [6.9, 7.3, 6.96], [2.2, 6.01, 3.48], [5.74, 9.09, 2.06], [9.46, 6.68, 6.46], [4.53, 10.83, 7.55], [4.86, 3.49, 3.29], [7.54, 1.23, 7.23], [1.54, 1.1, 6.32], [8.08, 8.15, 9.42], [0.79, 0.11, 2.97], [3.08, 2.02, 8.91], [7.46, 4.28, 0.3], [6.0, 6.43, 9.56], [3.76, 8.26, 4.31], [9.52, 1.16, 1.87], [3.66, 4.86, 9.32], [9.99, 0.7, 4.93], [8.6, 5.14, 8.59], [6.14, 6.79, 3.87], [7.64, 9.94, 7.51], [9.89, 9.41, 6.14], [10.84, 3.22, 1.24], [4.7, 5.21, 6.93], [10.69, 8.23, 8.55], [3.45, 0.55, 4.07]], "Y": [[8.31, 10.32, 4.81], [8.17, 6.33, 10.6], [6.33, 5.02, 2.1], [3.02, 4.35, 2.19], [5.9, 8.77, 8.73], [0.94, 2.61, 7.94], [2.21, 9.87, 3.72], [4.26, 1.36, 2.16], [10.54, 10.17, 1.71], [11.09, 1.9, 3.34], [0.85, 7.1, 1.89], [2.73, 6.12, 7.7], [10.93, 7.79, 5.13], [9.5, 4.81, 1.91], [8.35, 5.72, 4.81]]}}, "density": {"method": "The volume that VASP's r²SCAN+rVV10 gave after the learned potential's quench.", "known_error": "It was 4% from the measured density (root mean square) in 45 oxide glasses and dense films.", "g_per_cm3": 7.93}, "thermal_conductivity": {"method": "Calculated by the harmonic theory of Allen and Feldman, in r²SCAN+rVV10 without spin, by our plane-wave PAW DFT code. That relaxed the cell's atoms again at its volume, to 0.003 eV/Å, and found its force constants by perturbation theory, at 500 eV and Γ. They were interpolated to 4×4×4 wavevectors, with the long-ranged forces of the Born charges. A mode's diffusivity sums its couplings to the others by the heat flux, and we gave that sum's delta function a Gaussian's standard deviation of 1 meV, which is four spacings of the lower half of the modes. The modes have Bose–Einstein statistics, and the structure is frozen at every temperature. Anharmonicity, the long free paths of sound waves, any electrons' heat and a film's interfaces are left out.", "known_error": "It usually reads low, and it failed its check on films. For about 55 bulk oxide glasses at room temperature, it gave a median 0.8 of the measured value, and 0.65 to 1.1 for eight in ten. About a quarter of those were measured as diffusivities, which we multiplied by our own heat capacities. For 19 oxide and nitride films the median was 0.8 too, but that range was 0.5 to 1.6, and it predicted the changes between one laboratory's films no better than assuming none. In–Zn and In–Ga–Zn oxides read 0.45 to 0.75, and no oxide of Hf or Zr could be checked. Other temperatures are nearly unchecked, and the cold values can be much lower still, as Si₃N₄'s was at 100 K.", "cautions": ["Some of these results are doubtful; see the notes after them."], "at_300_k_w_per_m_k": 0.754, "along_x_y_and_z_at_300_k_w_per_m_k": [0.748, 0.789, 0.725], "by_temperature_w_per_m_k": {"100 K": 0.407, "150 K": 0.537, "200 K": 0.634, "250 K": 0.704, "300 K": 0.754, "400 K": 0.816, "500 K": 0.851, "600 K": 0.871}, "notes_on_the_results": {"cautions": ["In this cell, some interpolated modes away from Γ are imaginary, and are left out."]}}, "dielectric_response": {"method": "Perturbation theory in r²SCAN+rVV10 by our DFT code, on a shifted 2×2×2 mesh, with the ions' part from the harmonic modes at Γ. One soft mode can dominate that part in a cell.", "known_error": "These weren't themselves checked against measurements. In 356 oxide cells both constants were a median 2% above those of a method in VASP, whose static constant erred by about 25% against measured oxides. That one was 1.6 to 1.8 times too high for five of nine films with much La or Zr, and only 0.4 to 0.6 of the four highest measured constants, those of Nb₂O₅, SrTa₂O₆, LaLuO₃ and a bismuth borate.", "electronic_dielectric_constant": 5.28, "static_dielectric_constant": 21.2, "mean_born_charges_e": {"Hf": 4.53, "N": -3.19, "O": -2.6, "Y": 3.84}}, "notes_on_the_results": {"remarks": ["3 of the 6 melts showed Bragg peaks at first, and ended amorphous only when cooled again, faster."]}, "run_times": ["r²SCAN+rVV10 relaxation, perturbation theory with a field and Allen–Feldman sums in our DFT code (100 atoms): 970 s on 16 vCPUs (AMD EPYC)."]}